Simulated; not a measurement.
{"formula": "Ti6ZnAl2", "space_group": "C2/m", "property": "Bader charges", "method": {"name": "r²SCAN, with Bader's analysis of an all-electron density by linearised augmented plane waves (LAPW), on the structure that was relaxed by PAW", "program": "The DFT code, after a first analysis in the DFT code", "known_error": "LAPW is used since a first analysis by PAW showed a very flat density between the atoms. There a small change of the density can create, remove or multiply the electrons outside the atoms, and the DFT code warns that even a small error or strain can change an atom's charge by over 1 e. We give no figure for LAPW's own error, and these values are for one functional, one volume and one k-mesh, and for its default basis. A larger basis can still change or remove a faint maximum."}, "notes": ["Sites are numbered by element in the order of the structure's list, and are given only where an element's atoms differ by 0.05 e or more.", "A Bader charge is not an oxidation state: in a salt it's usually smaller, and in an alloy it also counts how the atoms share the space.", "Our own script averages the atoms' charges, and gives any maximum of the density on a bond between two like atoms of a non-metal or metalloid to those atoms.", "Electrons between the atoms, as in an electride, count as an atom's unless the density has a maximum there."], "caution": "The crystal's structure or ground state is in some doubt; see the notes after the results.", "values": {"mean_charges_e": {"Ti": 0.6, "Zn": -1.21, "Al": -1.05}, "charges_of_unlike_sites_e": {"Ti1": 0.55, "Ti2": 0.67, "Ti3": 0.59}, "mean_basin_volumes_Å3": {"Ti": 14.1, "Zn": 19.5, "Al": 21.2}, "electrons_outside_the_atoms_per_formula_unit": 0.31}, "structure": {"cell": {"a": 13.857, "b": 3.088, "c": 7.152, "beta": 104.37}, "sites": [["Ti", "4i", 0.2204, 0, 0.3248], ["Ti", "4i", 0.3366, 0, 0.0111], ["Ti", "4i", 0.4463, 0, 0.6855], ["Zn", "2a", 0, 0, 0], ["Al", "4i", 0.1095, 0, 0.6422]], "relaxed_in": "r²SCAN", "starting_structure": "a calculated one from the Alexandria database"}, "ground_state": {"method": "r²SCAN", "program": "dft", "energy_above_hull_meV_per_atom": 62, "magnetic_order": "antiferromagnetic"}, "notes_on_the_results": {"notes": ["The density has maxima away from the nuclei, whose 0.31 electrons per formula unit belong to no atom.", "Those maxima are faint: on the way to a nearby nucleus the density falls by at most 0.27%. The charges of a formula unit's atoms add up to the electrons outside the atoms, and so depend on them too.", "Without the faint maxima, the charge of one of Ti's sites would be about 0.12 e lower, by a rough estimate that shares each maximum equally among its nearest atoms.", "No other run in this record confirms LAPW's figures.", "The LAPW run was spin-polarised, and its cell of 18 atoms ended with an absolute magnetisation of 4.10 μB, for the first analysis's 3.92.", "The remaining notes are on the crystal's structure and ground state.", "Only some starts reach its moments, and DFT often gives such a metal moments that the real one lacks, so this one's may not be real."]}, "run_times": {"this_property": ["r²SCAN single point with Bader charges (18 atoms, 384 k-points, spin-polarised): 2.8 min on 16 vCPUs (AMD EPYC).", "r²SCAN all-electron LAPW single point with Bader charges (18 atoms, 384 k-points, spin-polarised): 14 min on 16 vCPUs (Intel Xeon).", "Together these used 4.5 vCPU-hours."]}}